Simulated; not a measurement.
{"formula": "CaPt3B", "space_group": "P-6m2", "property": "Bader charges", "method": {"name": "r²SCAN, with Bader's analysis of the density", "program": "our DFT code", "known_error": "In our tests on over 100 crystals, our DFT code's and VASP's mean charges of an element differed by 0.01 e in the median, and by about 0.3 e at most, in perchlorates, where our DFT code's match a calculation with all the electrons."}, "notes": ["A Bader charge is not an oxidation state: in a salt it's usually smaller, and in an alloy it also counts how the atoms share the space.", "Our own script averages the atoms' charges, and gives any maximum of the density on a bond between two like atoms of a non-metal or metalloid to those atoms.", "Electrons between the atoms, as in an electride, count as an atom's unless the density has a maximum there.", "The values leave out spin–orbit coupling."], "values": {"mean_charges_e": {"Ca": 1.41, "Pt": -0.61, "B": 0.42}, "mean_basin_volumes_Å3": {"Ca": 11.9, "Pt": 19.8, "B": 6.2}}, "structure": {"cell": {"a": 5.455, "c": 3.002}, "sites": [["Ca", "1a", 0, 0, 0], ["Pt", "3k", 0.5028, 0.4972, 0.5], ["B", "1c", "1/3", "2/3", 0]], "relaxed_in": "r²SCAN", "starting_structure": "a calculated one from the Open Quantum Materials Database"}, "ground_state": {"method": "r²SCAN", "program": "our DFT code", "energy_above_hull_meV_per_atom": 19, "magnetic_order": "none"}, "run_times": {"this_property": ["Our DFT code, r²SCAN single point with Bader charges (5 atoms, 1,296 k-points): 24 s on 4 vCPUs (Intel Xeon)."]}}